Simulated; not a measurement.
{"formula": "C14H11NO2", "space_group": "P-1", "property": "Bader charges", "method": {"name": "r²SCAN+rVV10, with Bader's analysis of the density", "program": "our DFT code", "known_error": "In our tests on over 100 crystals, our DFT code's and VASP's mean charges of an element differed by 0.01 e in the median, and by about 0.3 e at most, in perchlorates, where our DFT code's match a calculation with all the electrons."}, "notes": ["Sites are numbered by element in the order of the structure's list, and are given only where an element's atoms differ by 0.05 e or more.", "A Bader charge is not an oxidation state: in a salt it's usually smaller, and in an alloy it also counts how the atoms share the space.", "Our own script averages the atoms' charges, and gives any maximum of the density on a bond between two like atoms of a non-metal or metalloid to those atoms.", "The remaining notes are on the crystal's structure and ground state.", "In a crystal of molecules, the gap in r²SCAN+rVV10 was typically 35 to 45% narrower than by G₀W₀ in our tests."], "values": {"mean_charges_e": {"C": 0.2, "H": 0.07, "O": -1.17, "N": -1.28}, "charges_of_unlike_sites_e": {"C1": -0.05, "C2": -0.04, "C3": -0.02, "C4": -0.03, "C5": -0.03, "C6": -0.02, "C7": 0.58, "C8": 1.03, "C9": -0.04, "C10": -0.03, "C11": 0.52, "C12": 1.01, "C13": -0.03, "C14": -0.05, "H1": 0.05, "H2": 0.08, "H3": 0.04, "H4": 0.03, "H5": 0.06, "H6": 0.06, "H7": 0.09, "H8": 0.09, "H9": 0.11, "H10": 0.07, "H11": 0.12}, "mean_basin_volumes_Å3": {"C": 9.8, "H": 6.2, "O": 18.1, "N": 15.2}}, "structure": {"cell": {"a": 7.689, "b": 7.686, "c": 9.017, "alpha": 90.54, "beta": 101.63, "gamma": 96.14}, "sites": [["C", "2i", 0.0311, 0.3896, 0.3229], ["C", "2i", 0.022, 0.2047, 0.5375], ["C", "2i", 0.0661, 0.7224, 0.5945], ["C", "2i", 0.1446, 0.2399, 0.97], ["C", "2i", 0.215, 0.4246, 0.3696], ["C", "2i", 0.2056, 0.2384, 0.5831], ["C", "2i", 0.2189, 0.071, 0.0122], ["C", "2i", 0.259, 0.7698, 0.6476], ["C", "2i", 0.268, 0.027, 0.1643], ["C", "2i", 0.302, 0.3473, 0.4984], ["C", "2i", 0.3196, 0.8205, 0.9369], ["C", "2i", 0.3448, 0.7142, 0.8067], ["C", "2i", 0.3465, 0.8748, 0.201], ["C", "2i", 0.375, 0.7684, 0.0848], ["H", "2i", 0.0372, 0.55, 0.7774], ["H", "2i", 0.0556, 0.8814, 0.3996], ["H", "2i", 0.0663, 0.2306, 0.8548], ["H", "2i", 0.0619, 0.2757, 0.048], ["H", "2i", 0.2546, 0.3448, 0.9763], ["H", "2i", 0.2909, 0.5086, 0.3039], ["H", "2i", 0.2466, 0.1136, 0.2529], ["H", "2i", 0.2733, 0.1772, 0.6829], ["H", "2i", 0.3854, 0.8433, 0.3192], ["H", "2i", 0.446, 0.3698, 0.5319], ["H", "2i", 0.4386, 0.6492, 0.1053], ["O", "2i", 0.357, 0.8471, 0.5732], ["O", "2i", 0.4325, 0.5903, 0.8187], ["N", "2i", 0.2418, 0.9667, 0.9]], "relaxed_in": "r²SCAN+rVV10", "starting_structure": "a measured one from the Crystallography Open Database"}, "ground_state": {"method": "r²SCAN+rVV10", "program": "our DFT code", "energy_above_hull_meV_per_atom": 227, "magnetic_order": "none"}, "notes_on_the_results": {"notes": ["The remaining notes are on the crystal's structure and ground state.", "Its volume ends 9% smaller than in the measured structure from which it began. The calculation leaves out thermal and zero-point expansion."]}, "run_times": {"this_property": ["Our DFT code, r²SCAN+rVV10 single point with Bader charges (56 atoms, 75 k-points): 21 s on 16 vCPUs (AMD EPYC)."]}}